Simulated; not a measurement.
{"formula": "NiPt", "space_group": "R-3m", "property": "orbital make-up of the electronic states", "method": {"name": "r²SCAN, with Löwdin's projections of the states", "program": "our DFT code", "known_error": "In our tests on 61 crystals, our DFT code and VASP agreed within 0.05 eV on a centre and 1 point on a share nine times in ten, but another choice of orbitals often changes a share by 10 to 60% of itself, and typically moves a centre by 0.1 eV, or by 0.3 for an early metal's d and 0.7 for a metal's p."}, "notes": ["Our DFT code projects the states on free atoms' orbitals, made orthogonal by Löwdin's method, and our own script averages over energy, so counts and shares are approximate.", "A shell's centre is the mean energy of the middle 80% of its filled states, over all its element's atoms, and its marks are the means around their 10% and 90% points. Its count includes its share of the bonds, so a formally empty shell has one too.", "Energies are from the Fermi level, and states are counted down to −12 eV. A shell may have gaps between its marks, so its centre is a mean and needn't be a level. Weight in a distant band can pull a mark far out, and the centre too.", "Densities of states are of both spins, and are converged to about 5%, except beside narrow peaks and in dips. Those at the Fermi level are averaged over about 0.1 eV, so beside a steep edge they take in its tail.", "The rest of the states lies in shells that aren't named, such as most elements' outer s, or in no orbital, as between the atoms. Most metals' empty p shells aren't projected on, so their neighbours' counts and shares take in part of that weight.", "These states are calculated without spin–orbit coupling, which would split Pt 5d.", "The remaining notes are on the crystal's structure and ground state.", "r²SCAN can give a metal moments that are too large, or that the real one lacks, and can choose the wrong order."], "caution": "The crystal's structure or ground state is in some doubt; see the notes after the results.", "structure": {"cell": {"a": 2.702, "c": 12.707}, "sites": [["Ni", "3a", 0, 0, 0], ["Pt", "3b", 0, 0, 0.5]], "relaxed_in": "r²SCAN", "starting_structure": "a calculated one from the Materials Project"}, "values": {"filled_shells": {"Ni 3d": {"electrons_per_atom": 8.7, "centre_eV": -2.22, "lower_mark_eV": -4.4, "upper_mark_eV": -0.8}, "Pt 5d": {"electrons_per_atom": 9.0, "centre_eV": -3.88, "lower_mark_eV": -6.3, "upper_mark_eV": -1.1}}, "states_at_the_fermi_level_per_eV_per_atom": 0.61, "mean_states_per_eV_per_atom_in_ranges_from_the_fermi_level": {"−1.5 to 0 eV": 1.44, "−0.3 to 0 eV": 0.54, "0 to 0.3 eV": 0.7, "0 to 1.5 eV": 0.64}, "shares_at_the_fermi_level_percent": {"Ni 3d": 48, "Pt 5d": 40, "the rest": 12}, "states_at_the_fermi_level_per_eV_per_atom_of_its_element": {"Ni 3d": 0.59, "Pt 5d": 0.49}}, "ground_state": {"method": "r²SCAN", "program": "our DFT code", "energy_above_hull_meV_per_atom": 20, "magnetic_order": "ferromagnetic"}, "notes_on_the_results": {"notes": ["Within 1.5 eV of the Fermi level the density of states, per eV and atom and averaged over about 0.1 eV, is highest (2.53) at −1.20 eV. Within 1.5 eV of the Fermi level it is lowest (0.31) at the upper end of that range.", "The remaining notes are on the crystal's structure and ground state.", "The crystal lies 20 meV per atom above another structure of this formula, one from the Materials Project in space group P4/mmm."]}, "run_times": {"this_property": ["Our DFT code, r²SCAN single point with density of states (2 atoms, 15×15×15 k-mesh, 28×28×28 k-mesh for the density of states, spin-polarised): 13 s on 16 vCPUs (AMD EPYC)."]}}